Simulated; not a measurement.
{"material": "AlN with Ca on 8.33% of the cation sites and Hf on 8.33% of the cation sites, as a (0001) film at -3% biaxial strain", "wanted": "its permittivity, stiffness and piezoelectric constants", "series": ["AlN with 4 X on cation sites and 4 Hf on cation sites, in a cell of 48 formula units, as a film at -3% strain: the element X changes", "AlN with 4 Ca on cation sites and 4 X on cation sites, in a cell of 48 formula units, as a film at -3% strain: the element X changes", "AlN with 4 Ca on cation sites and 4 Hf on cation sites, in a cell of 48 formula units, as a film: the strain changes", "AlN with n Ca on cation sites and n Hf on cation sites, in a cell of 48 formula units, as a film at -3% strain: the number n changes"], "method": "Plane-wave PAW DFT in our DFT code, at 0 K, in a neutral periodic cell of 48 formula units, Al40Ca4Hf4N48, with a smooth cutoff centred at 570 eV (510 in HSE06). Structures were searched with the learned potential PET-MAD, and relaxed on the forces of r²SCAN+rVV10. The cations are in one fixed quasi-random arrangement. The film is a bulk cell with no surfaces, whose plane is held at this strain from the same composition's stress-free wurtzite phase (positive is tensile). Its height is free. Values in r²SCAN, PBEsol and LDA are each relaxed again in that functional, on its own lattice. Gaps are between the last filled and the first empty level on four k-points that include Γ, after a search for lower electronic states, and HSE06's are on the r²SCAN+rVV10 structures. Optical permittivities and Born charges are by perturbation theory, on k-points that our DFT code refines. The ions' harmonic response, the stiffness and the Berry phases are by finite differences on the k-point (¼, ¼, ¼).", "definitions": "Permittivities are relative and at fixed strain, stiffnesses are at fixed field, and piezoelectric constants are the proper ones. All are those of one domain, with no part from moving walls, hopping defects or a change of phase. Axis 3 is c, from a cation to the anion that it bonds along c, and the tensors are averaged about it. d33f = e33/C33 and e31f = e31 − e33·C13/C33 are a clamped film's, kt² = e33²/(e33² + ε₀·ε33·C33), and the sound speed is the longitudinal one at open circuit. Stiffnesses are the slopes of the stress in the strained state, and C13 is that of σ3. The effective polar frequency is that at which one vibration with all the Born charges' strength would give the ions' part of the permittivity. The shifts are means along axis 3, for a field or a strain along it, and linearity is tested only there. Coordinations are Hoppe's effective ones.", "known_errors": ["Mean errors of r²SCAN+rVV10 against measurements at room temperature, with marks that were set beforehand: undoped wurtzites' stiffness, 5% on 15 values (mark 10%); undoped wurtzites' piezoelectric constants, 17% on 6 values (mark 20%); undoped wurtzites' static permittivity, 8% on 5 values (mark 15%); AlScN's stiffness, 5% on 14 values (mark 10%) and 8% on 6 changes with doping (mark 50%); AlScN's piezoelectric constants e, 10% on 11 values (mark 20%) and 22% on 2 changes with doping (mark 50%); AlScN's piezoelectric constants d, 13% on 7 values (mark 30%); d33 in wurtzite alloys other than AlScN, 57% on 4 values (mark 30%), which misses; their gain in d33, 37% on 6 changes with doping (mark 50%); AlN alloys' coupling, 36% on 7 values (mark 30%) and 65% on 2 changes with doping (mark 50%), which misses; AlN alloys' sound speed, 6% on 5 values (mark 7%) and 20% on 3 changes with doping (mark 50%); AlN alloys' static permittivity, 19% on 8 values (mark 20%); wurtzites' optical permittivity, 12% on 11 values (mark 10%) and 37% on 5 changes with doping (mark 50%), which misses.", "For AlN and its alloys alone, the sizes were off by these amounts: static permittivity −35 to +15% (9 values); constants e −13 to +24% (14 values); constants d −22 to +28% (9 values); coupling −4 to +94% (7 values); stiffness −16 to +14% (19 values); optical permittivity −6 to −3% (3 values).", "Most alloys' measured values are films' or resonators', and laboratories differ by up to about half, so that error may not all be the method's. Strained films, GaN's piezoelectric constants and hosts other than AlN, GaN and ZnO weren't checked against measurements.", "Against denser k-meshes, in three alloys, the semilocal permittivities, stiffnesses and e33 moved by 0.2% at most, and the shears' e by under 2%.", "In 8 polar cells VASP, along our DFT code's patterns of shifts, differed on average by 12.6% in the ions' part of ε33, 1.2% in e33 and 0.3% in C33.", "In 12 nitride alloys, the standard deviation between two or three quasi-random arrangements was 0 to 8% in e33, 1 to 12% in d33f and 0 to 5% in ε33."], "phases": {"wurtzite": {"static_permittivity_33": {"r²SCAN+rVV10": 10.28, "r²SCAN": 10.33, "PBEsol": 10.98, "LDA": 10.73}, "static_permittivity_11": {"r²SCAN+rVV10": 8.44, "r²SCAN": 8.44, "PBEsol": 9.01, "LDA": 8.85}, "optical_permittivity_33": {"r²SCAN+rVV10": 4.84, "r²SCAN": 4.82, "PBEsol": 5.29, "LDA": 5.22}, "optical_permittivity_11": {"r²SCAN+rVV10": 4.58, "r²SCAN": 4.56, "PBEsol": 5.0, "LDA": 4.94}, "e33_C_per_m2": {"r²SCAN+rVV10": 1.06, "r²SCAN": 1.01, "PBEsol": 1.12, "LDA": 1.18}, "e31_C_per_m2": {"r²SCAN+rVV10": -0.75, "r²SCAN": -0.73, "PBEsol": -0.77, "LDA": -0.79}, "e15_C_per_m2": {"r²SCAN+rVV10": -0.59, "r²SCAN": -0.57, "PBEsol": -0.61, "LDA": -0.63}, "d33f_pm_per_V": {"r²SCAN+rVV10": 2.9, "r²SCAN": 2.78, "PBEsol": 3.29, "LDA": 3.33}, "e31f_C_per_m2": {"r²SCAN+rVV10": -1.11, "r²SCAN": -1.07, "PBEsol": -1.17, "LDA": -1.22}, "thickness_coupling_kt2_percent": {"r²SCAN+rVV10": 3.3, "r²SCAN": 3.0, "PBEsol": 3.6, "LDA": 4.0}, "C33_GPa": {"r²SCAN+rVV10": 364, "r²SCAN": 363, "PBEsol": 339, "LDA": 354}, "C11_GPa": {"r²SCAN+rVV10": 368, "r²SCAN": 368, "PBEsol": 343, "LDA": 357}, "C12_GPa": {"r²SCAN+rVV10": 171, "r²SCAN": 168, "PBEsol": 164, "LDA": 172}, "C13_GPa": {"r²SCAN+rVV10": 124, "r²SCAN": 122, "PBEsol": 122, "LDA": 129}, "C44_GPa": {"r²SCAN+rVV10": 83, "r²SCAN": 85, "PBEsol": 76, "LDA": 78}, "sound_speed_along_c_km_per_s": {"r²SCAN+rVV10": 9.45, "r²SCAN": 9.44, "PBEsol": 9.16, "LDA": 9.28}, "gap_eV": {"r²SCAN+rVV10": 2.81, "r²SCAN": 2.83, "PBEsol": 2.39, "LDA": 2.38, "HSE06": 3.62}, "lattice_constants_A": {"r²SCAN+rVV10": [3.107, 5.159], "r²SCAN": [3.111, 5.166], "PBEsol": [3.114, 5.167], "LDA": [3.09, 5.125]}, "what_explains_them_in_r²SCAN+rVV10": {"c_over_a": 1.661, "mean_u": 0.3762, "least_and_most_buckling_of_a_column_A": [0.32, 0.75], "volume_per_cation_site_A3": 21.56, "density_g_per_cm3": 4.212, "by_element": {"Al": {"coordination": 3.9, "bond_A": 1.876, "bader_charge_e": 2.5, "born_charge_11_33_e": [2.56, 2.69], "shift_against_N_pm_per_MV_per_cm": 0.22, "shift_against_N_pm_per_percent_of_strain": 0.6}, "Ca": {"coordination": 4.0, "bond_A": 2.22, "bader_charge_e": 1.42, "born_charge_11_33_e": [2.22, 2.33], "shift_against_N_pm_per_MV_per_cm": 0.23, "shift_against_N_pm_per_percent_of_strain": 2.27}, "Hf": {"coordination": 4.1, "bond_A": 2.03, "bader_charge_e": 2.31, "born_charge_11_33_e": [3.63, 3.95], "shift_against_N_pm_per_MV_per_cm": 0.31, "shift_against_N_pm_per_percent_of_strain": 1.59}, "N": {"coordination": 3.7, "bond_A": 1.892, "bader_charge_e": -2.39, "born_charge_11_33_e": [-2.62, -2.77]}}, "mean_stress_in_the_plane_GPa": -12.5, "effective_polar_frequency_11_33_per_cm": [650, 579], "ions'_part_of_the_permittivity_33": {"linear": 5.44, "between fields of ±1 MV/cm": 5.44}, "with_the_ions_clamped": {"e33_C_per_m2": -0.62, "C33_GPa": 472}, "ions'_part_of_e33_C_per_m2": {"linear": 1.67, "between strains of ±0.5%": 1.67}}}}, "changes": {"from": "AlN with Ca on 8.33% of the cation sites and Hf on 8.33% of the cation sites, as a (0001) film at 0% biaxial strain", "the wurtzite phase's static permittivity along c": {"r²SCAN+rVV10": -0.66, "r²SCAN": -0.65, "PBEsol": -0.76, "LDA": -0.73, "methods_agree_on_the_sign": "yes"}, "the wurtzite phase's e33, in C/m²": {"r²SCAN+rVV10": -0.67, "r²SCAN": -0.66, "PBEsol": -0.71, "LDA": -0.73, "methods_agree_on_the_sign": "yes"}, "the wurtzite phase's d33 with its plane clamped, in pm/V": {"r²SCAN+rVV10": -3.06, "r²SCAN": -2.99, "PBEsol": -3.6, "LDA": -3.59, "methods_agree_on_the_sign": "yes"}, "the wurtzite phase's thickness coupling kt², in %": {"r²SCAN+rVV10": -6.3, "r²SCAN": -6.0, "PBEsol": -7.2, "LDA": -7.5, "methods_agree_on_the_sign": "yes"}, "the wurtzite phase's C33, in GPa": {"r²SCAN+rVV10": 74, "r²SCAN": 73, "PBEsol": 74, "LDA": 78, "methods_agree_on_the_sign": "yes"}}, "r²SCAN+rVV10_structure_of_the_wurtzite_phase": {"cell_A": [[9.321, 0.0, 0.0], [0.0, 10.762, 0.0], [0.0, 0.0, 10.319]], "fractional_positions": {"Al": "0.0000 0.9996 0.9969; 0.1640 0.2470 0.9946; 0.0006 0.1623 0.2470; 0.1613 0.4059 0.2498; 0.9979 0.9983 0.4998; 0.1592 0.2508 0.4981; 0.9969 0.1648 0.7473; 0.1625 0.4091 0.7471; 0.0070 0.5024 0.9925; 0.1570 0.7558 0.0048; 0.0007 0.6720 0.2547; 0.1612 0.9266 0.2496; 0.9948 0.5022 0.5098; 0.1581 0.7571 0.5002; 0.9988 0.6682 0.7478; 0.1579 0.9171 0.7532; 0.3305 0.9974 0.9927; 0.5006 0.2530 0.0037; 0.3311 0.1720 0.2427; 0.5059 0.4035 0.2464; 0.5040 0.2471 0.4928; 0.3311 0.1579 0.7517; 0.3278 0.4909 0.0172; 0.5008 0.7506 0.0000; 0.5031 0.9294 0.2566; 0.5054 0.7547 0.5072; 0.4990 0.9147 0.7510; 0.8315 0.2532 0.9882; 0.6690 0.1603 0.2559; 0.6714 0.9963 0.5015; 0.8343 0.2458 0.5045; 0.6646 0.1639 0.7398; 0.8366 0.4173 0.7518; 0.6671 0.5022 0.9970; 0.8407 0.7508 0.9910; 0.8394 0.9226 0.2562; 0.6750 0.4998 0.5118; 0.8378 0.7521 0.5091; 0.6728 0.6705 0.7480; 0.8387 0.9153 0.7472", "Ca": "0.3341 0.0126 0.5031; 0.5021 0.3997 0.7590; 0.3289 0.6670 0.7686; 0.6666 0.0061 0.9941", "Hf": "0.3277 0.6724 0.2293; 0.3312 0.4916 0.4821; 0.8415 0.4133 0.2507; 0.6718 0.6765 0.2557", "N": "0.9976 0.0035 0.1829; 0.1596 0.2480 0.1792; 0.9970 0.1647 0.4338; 0.1383 0.4125 0.4296; 0.9982 0.0040 0.6840; 0.1635 0.2439 0.6860; 0.9971 0.1666 0.9336; 0.1692 0.4142 0.9364; 0.0144 0.5090 0.1804; 0.1480 0.7639 0.1876; 0.9956 0.6624 0.4377; 0.1453 0.9112 0.4258; 0.0014 0.4992 0.6930; 0.1442 0.7612 0.6785; 0.0051 0.6645 0.9343; 0.1630 0.9162 0.9417; 0.3327 0.0033 0.1892; 0.5073 0.2412 0.1873; 0.3289 0.2066 0.4181; 0.5264 0.4133 0.4316; 0.3267 0.9928 0.7163; 0.4932 0.2155 0.6664; 0.3347 0.1694 0.9406; 0.4964 0.4224 0.9755; 0.3322 0.4817 0.2091; 0.5060 0.7689 0.1829; 0.3333 0.6792 0.4357; 0.5208 0.9071 0.4326; 0.3129 0.4855 0.6683; 0.5191 0.7562 0.6831; 0.3270 0.6612 0.9994; 0.4783 0.9010 0.9303; 0.6731 0.9993 0.2099; 0.8325 0.2402 0.1791; 0.6723 0.1648 0.4390; 0.8351 0.4142 0.4481; 0.6713 0.9966 0.6912; 0.8339 0.2518 0.6868; 0.6616 0.2000 0.9169; 0.8379 0.4224 0.9426; 0.6638 0.5003 0.1854; 0.8460 0.7577 0.1818; 0.6722 0.6641 0.4507; 0.8360 0.9130 0.4416; 0.6868 0.5090 0.6888; 0.8366 0.7504 0.6898; 0.6680 0.6679 0.9412; 0.8565 0.9062 0.9258"}}, "run_times": ["one phase's search with PET-MAD, and its r²SCAN+rVV10 relaxations in our DFT code, 2 runs (96 atoms): 186 to 216 s each on 8 vCPUs (AMD EPYC).", "one phase's r²SCAN+rVV10 relaxations in our DFT code as a clamped film, with starts and steps from PET-MAD (96 atoms): 187 s on 8 vCPUs (Intel Xeon).", "r²SCAN+rVV10 relaxations and responses to fields and strains, for 1 phase, in our DFT code (96 atoms): 1,211 s on 16 vCPUs (Intel Xeon).", "the phases relaxed again in r²SCAN, in our DFT code, with steps from PET-MAD (96 atoms): 121 s on 8 vCPUs (Intel Xeon).", "r²SCAN relaxations and responses to fields and strains, for 1 phase, in our DFT code (96 atoms): 620 s on 16 vCPUs (Intel Xeon).", "the phases relaxed again in PBEsol, in our DFT code, with steps from PET-MAD (96 atoms): 74 s on 8 vCPUs (Intel Xeon).", "PBEsol relaxations and responses to fields and strains, for 1 phase, in our DFT code (96 atoms): 318 s on 16 vCPUs (Intel Xeon).", "the phases relaxed again in LDA, in our DFT code, with steps from PET-MAD (96 atoms): 178 s on 8 vCPUs (Intel Xeon).", "LDA relaxations and responses to fields and strains, for 1 phase, in our DFT code (96 atoms): 280 s on 16 vCPUs (Intel Xeon).", "HSE06 single points in our DFT code, with a search for lower electronic states (96 atoms): 619 s on 16 vCPUs (Intel Xeon)."]}